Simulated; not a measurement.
{"formula": "Ni2Rh9Pt", "space_group": "P4/mmm", "property": "plasma frequency and Fermi velocity", "method": {"name": "r²SCAN", "program": "The DFT code and BoltzTraP2 26.3.1", "known_error": "In our tests on 28 metals, its plasma frequencies missed the measured ones by 13% in the median and were mostly too high, most of all in the magnets Fe and FeSn, at 1.7 and 2.6 times the measured."}, "notes": ["BoltzTraP2 interpolated the bands from 7992 irreducible k-points. The sums over the Fermi surface are at 300 K, without spin–orbit coupling. The plasma frequency is Drude's, unscreened. All electrons are taken to have one mean free path λ, which isn't calculated. Correlations that make electrons heavier are left out.", "These are the figures of the magnetic order that is given, and can change much with that order.", "The remaining notes are on the crystal's structure and ground state.", "r²SCAN can give a metal moments that are too large, or that the real one lacks, and can choose the wrong order."], "caution": "The crystal's structure or ground state is in some doubt; see the notes after the results.", "values": {"plasma_frequency_eV": 4.92, "rms_fermi_velocity_1e5_m_per_s": 3.35, "resistivity_times_mean_free_path_1e-16_ohm_m2": 7.63, "lowest_plasma_frequency_eV": 3.74, "highest_plasma_frequency_eV": 5.41, "resistivity_times_mean_free_path_along_best_axis_1e-16_ohm_m2": 6.41, "resistivity_times_mean_free_path_along_worst_axis_1e-16_ohm_m2": 12.3}, "structure": {"cell": {"a": 3.782, "c": 11.313}, "sites": [["Ni", "2g", 0, 0, 0.3362], ["Rh", "1c", 0.5, 0.5, 0], ["Rh", "2e", 0, 0.5, 0.5], ["Rh", "2h", 0.5, 0.5, 0.3359], ["Rh", "4i", 0, 0.5, 0.1727], ["Pt", "1a", 0, 0, 0]], "relaxed_in": "r²SCAN", "starting_structure": "a calculated one from the Alexandria database"}, "ground_state": {"method": "r²SCAN", "program": "dft", "energy_above_hull_meV_per_atom": 41, "magnetic_order": "antiferromagnetic", "kind_of_order_is_decided_in_this_method": false}, "notes_on_the_results": {"notes": ["The plasma frequency is 5.41 eV in the ab plane and 3.74 along c, with a root mean square of 4.92. On their own k-mesh, these sums have 1.11 states per eV and atom at the Fermi level.", "The resistivity times λ is 6.41 × 10⁻¹⁶ Ω m² in the ab plane and 12.3 along c, with a harmonic mean of 7.63.", "The remaining notes are on the crystal's structure and ground state.", "The magnetic order is undecided, since the lowest states are too close to rank with confidence."]}, "run_times": {"this_property": ["r²SCAN single point with band energies, 79 runs (24 atoms, 324 k-points, spin-polarised): from 64 s (bands at 42 k-points) to 4.6 min (bands at 160 k-points) on 16 vCPUs, summing to 3.2 h.", "BoltzTraP2, band interpolation and Boltzmann transport, 6 runs (24 atoms, 60 bands): from 11 s (42 irreducible k-points) to 2.9 min (2,925 irreducible k-points) on 4 vCPUs (AMD EPYC), summing to 4.4 min.", "BoltzTraP2, band interpolation and Boltzmann transport (24 atoms, 60 bands, 7,992 irreducible k-points): 6.7 min on 32 vCPUs (AMD EPYC).", "Together these used 55 vCPU-hours."]}}